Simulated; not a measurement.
{"formula": "Rb2SnCl6", "space_group": "Fm-3m", "property": "band gap under pressure", "method": {"name": "r²SCAN+rVV10, from cells of slightly less and more volume with the shape and atoms relaxed, at 0 K", "program": "dft", "known_error": "In our tests of r²SCAN on nine mostly stiff crystals without moments, the gap's dE/d ln V was on average 1.0 eV from the measured one and its dE/dP 7 meV per GPa, though a soft crystal's error per GPa can be many times that."}, "notes": ["The slopes leave out spin–orbit coupling, which can change them.", "The remaining notes are on the crystal's structure and ground state.", "The gap of a halide in r²SCAN+rVV10 is typically 25 to 35% too narrow, by our tests."], "structure": {"cell": {"a": 10.018}, "sites": [["Rb", "8c", 0.25, 0.25, 0.25], ["Sn", "4a", 0, 0, 0], ["Cl", "24e", 0.2438, 0, 0]], "relaxed_in": "r²SCAN+rVV10", "starting_structure": "a measured one from the Crystallography Open Database"}, "values": {"gap_slope_with_pressure_meV_per_GPa": -86.4, "gap_slope_with_log_volume_eV": 1.58, "least_direct_gap_slope_with_log_volume_eV": 1.58, "hydrostatic_bulk_modulus_GPa": 18.2}, "ground_state": {"method": "r²SCAN+rVV10", "program": "dft", "energy_above_hull_meV_per_atom": 0, "band_gap_eV": 2.93, "band_gap_with_spin_orbit_eV": 2.91, "magnetic_order": "none"}, "notes_on_the_results": {"notes": ["With 2% less and more volume (steps of 0.02 in ln V), and the shape and atoms relaxed, the pressure changes by +0.39 and −0.34 GPa, which is a bulk modulus of 18.2 GPa.", "The r²SCAN+rVV10 gap changes by −32 meV when squeezed and by +31 meV when stretched, so dE/d ln V is 1.58 eV and dE/dP is −86.4 meV per GPa.", "The gap stays direct, so the least direct gap has nearly the same slope."]}, "run_times": {"this_property": ["r²SCAN+rVV10 relaxation in a fixed cell, 3 runs (9 atoms, 6×6×6 k-mesh): from 7 s (1 step) to 8 s (3 steps) on 16 vCPUs (AMD EPYC), summing to 23 s.", "r²SCAN+rVV10 single point with band energies, 3 runs (9 atoms, 4×4×4 k-mesh, bands at 8 k-points): 7 to 9 s each on 4 vCPUs (AMD EPYC), summing to 24 s.", "Together these used 7.7 vCPU-minutes."]}}